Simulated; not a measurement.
{"material": "amorphous TiO₂ on Ge₇Sn", "family": "amorphous insulators on silicon, germanium and other cubic channels", "design": {"channel": "Ge7Sn", "host": "Ti", "guest": null, "share": 0.3, "nitrogen": 0}, "what": "one periodic stack of amorphous TiO₂ and Ge₇Sn(001), with two interfaces", "formula": "Sn12Ti44Ge76O104", "method": "A stack is periodic, with two abrupt interfaces on Ge₇Sn(001), and has no native oxide, interlayer, hydrogen or fixed charge. The insulator has just enough extra anions to take the electrons of the faces' cut bonds. The channel is an unstrained, ordered cell of eight atoms, and not a random alloy. The insulator was melted and quenched between the faces by the learned potential PET-MAD, with every mass set to 25 u, under restraints that keep the channel whole, its back bonds free of anions, the anions apart and the film unpolarised. Then r²SCAN relaxed it for up to about eight steps at one k-point, with the channel's inner planes held, and lined up the two sides by the potentials at their atoms. The insulator's edges are medians over 6 cells of the glass alone, which PET-MAD quenched and r²SCAN relaxed. They are from PBE0 with 1/ε∞ of exact exchange, in one snapshot of PET-MAD's zero-point and 300 K vibrations. The channel's edges are HSE06's at r²SCAN's lattice, with the valence edge raised as spin–orbit coupling raises r²SCAN's. The code is our DFT code, but for the channel's lattice and spin–orbit shift and the glass's ε∞, which are VASP's.", "check_against_measurements": {"summary": "This method failed its check, against internal photoemission from one group on 12 channels and photoemission from seven groups on silicon. Between channels, a change in the insulator's conduction edge over the channel's valence edge was 0.68 eV off (root mean square), where 0.5 was allowed and predicting no change gives 0.70. A change of insulator was 0.69 eV off for electrons, against 0.64, and 0.87 for holes, against 0.92. Without silica, both were about twice as far off as predicting no change. Against internal photoemission, the conduction edges of insulators other than silica lay 0.5 eV too low on silicon, on average, and 0.5 eV too high on germanium. Barriers for holes were 0.7 eV too high on average, and Al₂O₃'s and HfO₂'s on silicon 0.9 to 2.3 eV too high. Nine of the alloy channels weren't compared, SiGe among them. The channel's gap, which the barrier for electrons subtracts, is unchecked, as are the density, the permittivity and the bonds.", "properties": {}}, "caveats": ["The potential feels no long-range field, and it sets where the ions near the interface end up, and so the interface's dipole. Melting eight pairs again in r²SCAN moved their mean barriers by up to 0.7 eV, and the standard errors leave that out.", "A stack has a gap if r²SCAN gives it over 0.3 eV at its one k-point. The others are averaged in, and the mean is unsound if they are the majority.", "By our own rule, a cell is partly crystallised if its cations' strongest Bragg peak is over half a perfect crystal's. Glassy ones have 0.15 to 0.4 of it, and some lie between.", "The hybrid's gaps of these glasses can miss those of real films by about 2 eV either way. Silica's is 9.9 eV against a measured 8.9 (Afanas'ev and Stesmans, 2000)."], "caution": "Some of these results are doubtful; see the notes after them.", "this_stack": {"electron_barrier_ev": 1.411, "hole_barrier_ev": 3.23, "r2scan_gap_at_one_k_point_ev": 0.626}, "mean_of_all_stacks": {"electron_barrier_ev": 1.301, "hole_barrier_ev": 3.34, "percent_with_a_gap": 90.0}, "partly_crystallised": false, "strongest_bragg_peak_of_the_cations": 0.286, "mean_atom_of_the_channel_faces": {"bonds_to_insulator_anions": 2.125, "bonds_to_insulator_cations": 0.0, "bonds_along_the_face": 0.0, "share_with_under_four_bonds": 0.0}, "largest_force_left_ev_angstrom": 0.316, "quench_ps": 14.1, "structure_from_learned_potential": {"lattice_angstrom": [[11.592, 0.0, 0.0], [0.0, 11.592, 0.0], [0.0, 0.0, 31.83]], "sites_fractional": [["Ge", 0.9718, 0.957, 0.463], ["Ge", 0.2696, 0.2672, 0.4569], ["Ge", 0.0355, 0.5108, 0.4586], ["Ge", 0.2192, 0.7348, 0.4501], ["Ge", 0.5528, 0.0269, 0.4675], ["Ge", 0.7233, 0.2644, 0.4563], ["Ge", 0.4762, 0.4688, 0.4512], ["Ge", 0.7734, 0.7428, 0.4631], ["Ge", 0.1331, 0.373, 0.4109], ["Sn", 0.3801, 0.1039, 0.4172], ["Ge", 0.1078, 0.8711, 0.4089], ["Sn", 0.3781, 0.6306, 0.4086], ["Ge", 0.6104, 0.3668, 0.404], ["Sn", 0.8787, 0.1305, 0.4192], ["Ge", 0.6404, 0.8741, 0.4184], ["Sn", 0.8767, 0.607, 0.4107], ["Ge", 0.0045, 0.253, 0.3669], ["Ge", 0.2413, 0.992, 0.3665], ["Ge", 0.9952, 0.7464, 0.3629], ["Ge", 0.2483, 0.4972, 0.3635], ["Ge", 0.4906, 0.2387, 0.3632], ["Ge", 0.7522, 0.0005, 0.368], ["Ge", 0.5131, 0.7635, 0.3666], ["Ge", 0.7394, 0.4903, 0.3633], ["Ge", 0.125, 0.125, 0.3202], ["Ge", 0.375, 0.375, 0.3202], ["Ge", 0.125, 0.625, 0.3202], ["Ge", 0.375, 0.875, 0.3202], ["Ge", 0.625, 0.125, 0.3202], ["Ge", 0.875, 0.375, 0.3202], ["Ge", 0.625, 0.625, 0.3202], ["Ge", 0.875, 0.875, 0.3202], ["Ge", 0.0041, 0.9959, 0.2762], ["Ge", 0.2459, 0.2541, 0.2762], ["Ge", 0.0041, 0.4959, 0.2762], ["Ge", 0.2459, 0.7541, 0.2762], ["Ge", 0.5041, 0.9959, 0.2762], ["Ge", 0.7459, 0.2541, 0.2762], ["Ge", 0.5041, 0.4959, 0.2762], ["Ge", 0.7459, 0.7541, 0.2762], ["Ge", 0.125, 0.375, 0.2291], ["Sn", 0.375, 0.125, 0.2291], ["Ge", 0.125, 0.875, 0.2291], ["Sn", 0.375, 0.625, 0.2291], ["Ge", 0.625, 0.375, 0.2291], ["Sn", 0.875, 0.125, 0.2291], ["Ge", 0.625, 0.875, 0.2291], ["Sn", 0.875, 0.625, 0.2291], ["Ge", 0.0041, 0.2541, 0.1821], ["Ge", 0.2459, 0.9959, 0.1821], ["Ge", 0.0041, 0.7541, 0.1821], ["Ge", 0.2459, 0.4959, 0.1821], ["Ge", 0.5041, 0.2541, 0.1821], ["Ge", 0.7459, 0.9959, 0.1821], ["Ge", 0.5041, 0.7541, 0.1821], ["Ge", 0.7459, 0.4959, 0.1821], ["Ge", 0.125, 0.125, 0.1381], ["Ge", 0.375, 0.375, 0.1381], ["Ge", 0.125, 0.625, 0.1381], ["Ge", 0.375, 0.875, 0.1381], ["Ge", 0.625, 0.125, 0.1381], ["Ge", 0.875, 0.375, 0.1381], ["Ge", 0.625, 0.625, 0.1381], ["Ge", 0.875, 0.875, 0.1381], ["Ge", 0.9987, 0.9986, 0.0924], ["Ge", 0.254, 0.2466, 0.0914], ["Ge", 0.0094, 0.4917, 0.0914], ["Ge", 0.24, 0.7591, 0.091], ["Ge", 0.502, 0.9957, 0.092], ["Ge", 0.7454, 0.2529, 0.0914], ["Ge", 0.4977, 0.5007, 0.0949], ["Ge", 0.7551, 0.7438, 0.0954], ["Ge", 0.1318, 0.3671, 0.0442], ["Sn", 0.375, 0.1155, 0.0388], ["Ge", 0.1138, 0.8791, 0.0423], ["Sn", 0.3607, 0.6161, 0.0452], ["Ge", 0.6189, 0.382, 0.0491], ["Sn", 0.8612, 0.1121, 0.0416], ["Ge", 0.6261, 0.8599, 0.0528], ["Sn", 0.8938, 0.6342, 0.0435], ["Ge", 0.0205, 0.2265, 0.0011], ["Ge", 0.2133, 0.0176, 0.988], ["Ge", 0.9744, 0.792, 0.9857], ["Ge", 0.2676, 0.4684, 0.9914], ["Ge", 0.4905, 0.2828, 0.9988], ["Ge", 0.7399, 0.9532, 0.9983], ["Ge", 0.5248, 0.7237, 0.0059], ["Ge", 0.7304, 0.516, 0.0029], ["O", 0.1362, 0.0915, 0.6826], ["O", 0.9434, 0.2995, 0.9608], ["O", 0.643, 0.0901, 0.8772], ["Ti", 0.0123, 0.51, 0.7179], ["Ti", 0.805, 0.1669, 0.6936], ["O", 0.4564, 0.9115, 0.8808], ["O", 0.9457, 0.2206, 0.6622], ["O", 0.2984, 0.6624, 0.5612], ["O", 0.9265, 0.393, 0.5882], ["O", 0.5253, 0.3392, 0.6534], ["Ti", 0.3231, 0.0084, 0.8846], ["O", 0.6054, 0.4504, 0.7799], ["Ti", 0.0943, 0.2846, 0.6796], ["O", 0.6583, 0.4621, 0.5763], ["Ti", 0.5249, 0.1994, 0.6947], ["O", 0.1945, 0.9176, 0.8585], ["Ti", 0.6662, 0.5953, 0.9148], ["O", 0.8881, 0.5911, 0.7139], ["O", 0.0193, 0.658, 0.9622], ["O", 0.827, 0.8412, 0.9756], ["O", 0.6375, 0.9988, 0.9603], ["O", 0.2745, 0.9537, 0.749], ["O", 0.6214, 0.7496, 0.8977], ["O", 0.0848, 0.8435, 0.6582], ["O", 0.5864, 0.2432, 0.957], ["O", 0.9244, 0.1368, 0.5743], ["O", 0.4946, 0.8452, 0.6789], ["O", 0.6755, 0.2408, 0.7167], ["Ti", 0.6322, 0.9381, 0.6585], ["O", 0.0467, 0.4306, 0.6701], ["O", 0.1831, 0.5668, 0.863], ["O", 0.0409, 0.8975, 0.9519], ["O", 0.3061, 0.4639, 0.6656], ["O", 0.3908, 0.8555, 0.5911], ["O", 0.8107, 0.2689, 0.8839], ["Ti", 0.8671, 0.3742, 0.9207], ["O", 0.0339, 0.0023, 0.5107], ["Ti", 0.757, 0.1625, 0.8432], ["O", 0.5172, 0.2848, 0.8302], ["O", 0.8705, 0.8518, 0.4813], ["O", 0.3382, 0.6578, 0.6459], ["O", 0.0542, 0.9191, 0.7436], ["O", 0.0167, 0.2854, 0.8317], ["O", 0.1904, 0.2922, 0.7249], ["O", 0.3955, 0.5433, 0.8293], ["O", 0.5292, 0.8906, 0.7764], ["Ti", 0.3689, 0.8179, 0.6527], ["O", 0.5807, 0.9852, 0.607], ["Ti", 0.9249, 0.0033, 0.773], ["O", 0.1604, 0.4889, 0.5891], ["O", 0.2234, 0.5239, 0.9409], ["O", 0.2217, 0.2205, 0.5065], ["Ti", 0.2649, 0.8167, 0.5508], ["Ti", 0.9109, 0.3521, 0.7972], ["O", 0.2899, 0.96, 0.6551], ["Ti", 0.6839, 0.5019, 0.5212], ["O", 0.5869, 0.6603, 0.7993], ["O", 0.9745, 0.3729, 0.7459], ["O", 0.423, 0.1356, 0.9077], ["Ti", 0.0409, 0.9101, 0.8956], ["Ti", 0.7704, 0.7887, 0.8693], ["O", 0.1579, 0.5862, 0.723], ["Ti", 0.3496, 0.5336, 0.8851], ["O", 0.3103, 0.7993, 0.8025], ["Ti", 0.2979, 0.5522, 0.6005], ["Ti", 0.3176, 0.3199, 0.7554], ["O", 0.7832, 0.7052, 0.8193], ["O", 0.6322, 0.1562, 0.4788], ["O", 0.5477, 0.0544, 0.692], ["Ti", 0.5999, 0.2755, 0.7839], ["O", 0.7616, 0.0405, 0.669], ["Ti", 0.3604, 0.3428, 0.639], ["Ti", 0.0825, 0.5869, 0.9155], ["O", 0.3715, 0.1931, 0.6691], ["O", 0.8974, 0.8766, 0.8774], ["O", 0.151, 0.0823, 0.5907], ["O", 0.63, 0.6247, 0.9799], ["O", 0.7471, 0.377, 0.4937], ["Ti", 0.8899, 0.2556, 0.6084], ["O", 0.0251, 0.0686, 0.891], ["Ti", 0.5701, 0.1105, 0.927], ["Ti", 0.3735, 0.2455, 0.8565], ["O", 0.9177, 0.9026, 0.5909], ["O", 0.746, 0.2795, 0.6316], ["O", 0.7433, 0.6458, 0.5052], ["Ti", 0.6561, 0.4134, 0.6304], ["O", 0.8691, 0.0779, 0.824], ["O", 0.3812, 0.1341, 0.5859], ["O", 0.0835, 0.7394, 0.8902], ["Ti", 0.0144, 0.0039, 0.5676], ["O", 0.8602, 0.4936, 0.8075], ["O", 0.3566, 0.3746, 0.8865], ["Ti", 0.3844, 0.8323, 0.7554], ["O", 0.7041, 0.7254, 0.7317], ["Ti", 0.2575, 0.1221, 0.5499], ["O", 0.1252, 0.6296, 0.4711], ["Ti", 0.1568, 0.9198, 0.6984], ["O", 0.2767, 0.7846, 0.704], ["Ti", 0.5482, 0.9949, 0.8257], ["O", 0.4089, 0.068, 0.831], ["O", 0.4828, 0.5875, 0.9115], ["O", 0.1966, 0.2728, 0.6352], ["O", 0.2655, 0.9781, 0.9374], ["O", 0.0997, 0.7754, 0.8054], ["Ti", 0.2471, 0.1076, 0.6445], ["O", 0.749, 0.4625, 0.9491], ["O", 0.9761, 0.4769, 0.9031], ["Ti", 0.1955, 0.7216, 0.8492], ["O", 0.4582, 0.7964, 0.9636], ["Ti", 0.9932, 0.7784, 0.6134], ["O", 0.7629, 0.2831, 0.8006], ["O", 0.6716, 0.5074, 0.8656], ["O", 0.387, 0.3793, 0.9764], ["O", 0.3722, 0.3732, 0.4717], ["Ti", 0.7695, 0.6721, 0.6807], ["O", 0.8921, 0.1197, 0.7379], ["O", 0.2736, 0.8056, 0.4934], ["O", 0.1254, 0.1401, 0.9753], ["O", 0.8098, 0.9039, 0.7679], ["O", 0.3847, 0.4211, 0.5904], ["O", 0.5452, 0.5113, 0.4979], ["O", 0.3642, 0.4688, 0.7449], ["O", 0.0803, 0.0471, 0.8038], ["Ti", 0.4748, 0.557, 0.7824], ["O", 0.6322, 0.1131, 0.7993], ["O", 0.534, 0.9794, 0.5194], ["O", 0.3076, 0.9869, 0.5339], ["O", 0.6722, 0.8874, 0.8371], ["O", 0.4642, 0.2453, 0.7474], ["O", 0.9924, 0.6523, 0.5754], ["Ti", 0.4628, 0.9912, 0.5706], ["O", 0.128, 0.851, 0.5724], ["O", 0.6985, 0.5376, 0.6596], ["Ti", 0.0835, 0.1489, 0.8485], ["Ti", 0.0214, 0.5054, 0.5654], ["O", 0.7009, 0.8024, 0.6544], ["Ti", 0.1702, 0.9102, 0.7936], ["O", 0.327, 0.716, 0.8851], ["O", 0.8029, 0.6599, 0.9046], ["Ti", 0.3012, 0.5999, 0.7054], ["O", 0.2903, 0.295, 0.8085], ["O", 0.0076, 0.4636, 0.5094], ["O", 0.2335, 0.1525, 0.868], ["Ti", 0.7111, 0.5501, 0.8144], ["Ti", 0.4647, 0.766, 0.908], ["O", 0.4173, 0.6696, 0.7421], ["Ti", 0.6871, 0.8009, 0.7804], ["O", 0.8946, 0.7093, 0.6472]]}, "structure_after_r2scan": {"lattice_angstrom": [[11.592, 0.0, 0.0], [0.0, 11.592, 0.0], [0.0, 0.0, 31.83]], "sites_fractional": [["Ge", 0.9728, 0.9669, 0.4619], ["Ge", 0.2738, 0.2746, 0.4548], ["Ge", 0.0384, 0.5168, 0.4579], ["Ge", 0.2163, 0.7387, 0.4485], ["Ge", 0.556, 0.0335, 0.4661], ["Ge", 0.7224, 0.2707, 0.4562], ["Ge", 0.4768, 0.4728, 0.4507], ["Ge", 0.7783, 0.754, 0.4621], ["Ge", 0.1356, 0.3789, 0.4107], ["Sn", 0.3817, 0.1081, 0.4173], ["Ge", 0.1064, 0.8753, 0.4084], ["Sn", 0.3781, 0.635, 0.4094], ["Ge", 0.6118, 0.3721, 0.4039], ["Sn", 0.878, 0.1378, 0.4189], ["Ge", 0.6425, 0.8798, 0.4187], ["Sn", 0.8785, 0.6131, 0.4116], ["Ge", 0.0074, 0.2563, 0.3662], ["Ge", 0.2432, 0.9941, 0.3658], ["Ge", 0.9965, 0.7482, 0.3622], ["Ge", 0.2513, 0.5004, 0.3629], ["Ge", 0.4936, 0.2415, 0.3629], ["Ge", 0.7538, 0.0028, 0.3674], ["Ge", 0.5144, 0.7654, 0.3663], ["Ge", 0.7427, 0.4942, 0.3631], ["Ge", 0.125, 0.125, 0.3202], ["Ge", 0.375, 0.375, 0.3202], ["Ge", 0.125, 0.625, 0.3202], ["Ge", 0.375, 0.875, 0.3202], ["Ge", 0.625, 0.125, 0.3202], ["Ge", 0.875, 0.375, 0.3202], ["Ge", 0.625, 0.625, 0.3202], ["Ge", 0.875, 0.875, 0.3202], ["Ge", 0.0041, 0.9959, 0.2762], ["Ge", 0.2459, 0.2541, 0.2762], ["Ge", 0.0041, 0.4959, 0.2762], ["Ge", 0.2459, 0.7541, 0.2762], ["Ge", 0.5041, 0.9959, 0.2762], ["Ge", 0.7459, 0.2541, 0.2762], ["Ge", 0.5041, 0.4959, 0.2762], ["Ge", 0.7459, 0.7541, 0.2762], ["Ge", 0.125, 0.375, 0.2291], ["Sn", 0.375, 0.125, 0.2291], ["Ge", 0.125, 0.875, 0.2291], ["Sn", 0.375, 0.625, 0.2291], ["Ge", 0.625, 0.375, 0.2291], ["Sn", 0.875, 0.125, 0.2291], ["Ge", 0.625, 0.875, 0.2291], ["Sn", 0.875, 0.625, 0.2291], ["Ge", 0.0041, 0.2541, 0.1821], ["Ge", 0.2459, 0.9959, 0.1821], ["Ge", 0.0041, 0.7541, 0.1821], ["Ge", 0.2459, 0.4959, 0.1821], ["Ge", 0.5041, 0.2541, 0.1821], ["Ge", 0.7459, 0.9959, 0.1821], ["Ge", 0.5041, 0.7541, 0.1821], ["Ge", 0.7459, 0.4959, 0.1821], ["Ge", 0.125, 0.125, 0.1381], ["Ge", 0.375, 0.375, 0.1381], ["Ge", 0.125, 0.625, 0.1381], ["Ge", 0.375, 0.875, 0.1381], ["Ge", 0.625, 0.125, 0.1381], ["Ge", 0.875, 0.375, 0.1381], ["Ge", 0.625, 0.625, 0.1381], ["Ge", 0.875, 0.875, 0.1381], ["Ge", 0.9983, 0.0021, 0.0936], ["Ge", 0.2521, 0.2475, 0.0914], ["Ge", 0.0061, 0.4963, 0.0927], ["Ge", 0.2413, 0.7592, 0.0926], ["Ge", 0.4986, 0.9988, 0.0923], ["Ge", 0.7428, 0.2563, 0.0922], ["Ge", 0.5002, 0.498, 0.0956], ["Ge", 0.7546, 0.7453, 0.0957], ["Ge", 0.1329, 0.3772, 0.0464], ["Sn", 0.368, 0.1143, 0.0374], ["Ge", 0.1203, 0.8867, 0.046], ["Sn", 0.3668, 0.6198, 0.0475], ["Ge", 0.619, 0.3828, 0.0476], ["Sn", 0.8645, 0.1222, 0.0429], ["Ge", 0.6317, 0.8715, 0.0542], ["Sn", 0.8953, 0.6386, 0.0438], ["Ge", 0.0194, 0.2438, 0.0039], ["Ge", 0.1943, 0.0239, 0.9852], ["Ge", 0.9856, 0.808, 0.9935], ["Ge", 0.2719, 0.4762, 0.9948], ["Ge", 0.485, 0.2798, 0.0009], ["Ge", 0.7487, 0.9641, 0.0001], ["Ge", 0.5294, 0.7322, 0.0115], ["Ge", 0.7313, 0.5249, 0.0045], ["O", 0.1497, 0.1143, 0.6788], ["O", 0.9435, 0.322, 0.9638], ["O", 0.6587, 0.118, 0.8769], ["Ti", 0.0267, 0.5347, 0.718], ["Ti", 0.8134, 0.1993, 0.6924], ["O", 0.4718, 0.9671, 0.909], ["O", 0.9571, 0.2411, 0.659], ["O", 0.3341, 0.6721, 0.5549], ["O", 0.9304, 0.4343, 0.5922], ["O", 0.5343, 0.3654, 0.6538], ["Ti", 0.3325, 0.0424, 0.8841], ["O", 0.6175, 0.4804, 0.7804], ["Ti", 0.11, 0.2973, 0.6781], ["O", 0.6642, 0.4814, 0.5766], ["Ti", 0.5347, 0.2245, 0.695], ["O", 0.2186, 0.9472, 0.8528], ["Ti", 0.6678, 0.6199, 0.9174], ["O", 0.9054, 0.6201, 0.7107], ["O", 0.0368, 0.6899, 0.9627], ["O", 0.8398, 0.8516, 0.9815], ["O", 0.6647, 0.0066, 0.957], ["O", 0.2901, 0.9814, 0.7439], ["O", 0.6313, 0.7828, 0.9048], ["O", 0.086, 0.8688, 0.6561], ["O", 0.5729, 0.2249, 0.9601], ["O", 0.9114, 0.1799, 0.57], ["O", 0.4983, 0.8719, 0.6794], ["O", 0.6837, 0.27, 0.7177], ["Ti", 0.6366, 0.9674, 0.66], ["O", 0.0546, 0.4426, 0.6731], ["O", 0.2062, 0.6103, 0.8677], ["O", 0.0467, 0.9331, 0.9607], ["O", 0.3179, 0.4827, 0.6674], ["O", 0.407, 0.8682, 0.589], ["O", 0.8282, 0.3037, 0.8824], ["Ti", 0.8812, 0.403, 0.9224], ["O", 0.0335, 0.0236, 0.5098], ["Ti", 0.7708, 0.193, 0.844], ["O", 0.5243, 0.3094, 0.8289], ["O", 0.8736, 0.863, 0.4824], ["O", 0.3481, 0.6774, 0.6432], ["O", 0.0678, 0.9478, 0.7415], ["O", 0.0325, 0.3135, 0.8357], ["O", 0.1994, 0.3104, 0.7246], ["O", 0.4152, 0.5771, 0.8281], ["O", 0.5545, 0.9138, 0.7691], ["Ti", 0.3779, 0.8381, 0.6495], ["O", 0.5812, 0.0135, 0.6089], ["Ti", 0.9404, 0.0357, 0.7716], ["O", 0.1606, 0.5344, 0.5898], ["O", 0.2282, 0.5462, 0.9468], ["O", 0.221, 0.2277, 0.5045], ["Ti", 0.2821, 0.8235, 0.5472], ["Ti", 0.9215, 0.3869, 0.8047], ["O", 0.2956, 0.9784, 0.6496], ["Ti", 0.6855, 0.5127, 0.5195], ["O", 0.6003, 0.691, 0.7975], ["O", 0.9855, 0.4192, 0.7549], ["O", 0.4291, 0.1755, 0.8993], ["Ti", 0.0453, 0.9362, 0.9037], ["Ti", 0.7754, 0.8141, 0.8729], ["O", 0.1704, 0.6109, 0.7223], ["Ti", 0.3667, 0.5746, 0.8822], ["O", 0.3291, 0.8252, 0.7958], ["Ti", 0.308, 0.5766, 0.5969], ["Ti", 0.3263, 0.3496, 0.7549], ["O", 0.7936, 0.7339, 0.8218], ["O", 0.6292, 0.165, 0.4791], ["O", 0.5579, 0.0786, 0.6972], ["Ti", 0.6124, 0.3055, 0.783], ["O", 0.7651, 0.0745, 0.6686], ["Ti", 0.3703, 0.366, 0.6384], ["Ti", 0.1021, 0.6161, 0.9188], ["O", 0.3859, 0.2103, 0.666], ["O", 0.8995, 0.9004, 0.8867], ["O", 0.1459, 0.1015, 0.5873], ["O", 0.6347, 0.6393, 0.9832], ["O", 0.7466, 0.3841, 0.4942], ["Ti", 0.8946, 0.2941, 0.6089], ["O", 0.0404, 0.0903, 0.891], ["Ti", 0.5716, 0.1001, 0.9237], ["Ti", 0.3832, 0.288, 0.8585], ["O", 0.9324, 0.9339, 0.5889], ["O", 0.7568, 0.3113, 0.6363], ["O", 0.7452, 0.6547, 0.5038], ["Ti", 0.6632, 0.4435, 0.631], ["O", 0.8859, 0.1111, 0.824], ["O", 0.3759, 0.1454, 0.584], ["O", 0.1057, 0.7818, 0.8937], ["Ti", 0.0019, 0.0525, 0.5646], ["O", 0.867, 0.5232, 0.8202], ["O", 0.3648, 0.4163, 0.8875], ["Ti", 0.401, 0.861, 0.7488], ["O", 0.73, 0.7473, 0.7318], ["Ti", 0.256, 0.127, 0.5458], ["O", 0.1281, 0.634, 0.4731], ["Ti", 0.1644, 0.9436, 0.6943], ["O", 0.2844, 0.807, 0.7006], ["Ti", 0.5723, 0.0165, 0.816], ["O", 0.4288, 0.0422, 0.8319], ["O", 0.4899, 0.6225, 0.9158], ["O", 0.2099, 0.2937, 0.633], ["O", 0.2485, 0.0029, 0.9328], ["O", 0.1181, 0.8053, 0.8051], ["Ti", 0.2635, 0.1291, 0.6399], ["O", 0.7548, 0.4842, 0.9492], ["O", 0.9945, 0.5046, 0.9078], ["Ti", 0.2122, 0.7695, 0.8504], ["O", 0.4521, 0.8071, 0.9719], ["Ti", 0.0054, 0.8033, 0.6072], ["O", 0.7736, 0.3164, 0.8016], ["O", 0.6611, 0.5382, 0.8671], ["O", 0.383, 0.3799, 0.9786], ["O", 0.3762, 0.3766, 0.4731], ["Ti", 0.7881, 0.6994, 0.6782], ["O", 0.9033, 0.1515, 0.7365], ["O", 0.2707, 0.8176, 0.4904], ["O", 0.1255, 0.1605, 0.9782], ["O", 0.826, 0.9336, 0.7703], ["O", 0.3864, 0.4396, 0.5891], ["O", 0.5462, 0.5201, 0.4973], ["O", 0.3729, 0.4989, 0.7458], ["O", 0.0932, 0.0744, 0.8013], ["Ti", 0.4894, 0.5883, 0.7792], ["O", 0.6505, 0.1464, 0.7966], ["O", 0.5411, 0.9865, 0.5192], ["O", 0.3154, 0.9936, 0.5318], ["O", 0.6744, 0.9104, 0.8381], ["O", 0.4731, 0.2754, 0.7464], ["O", 0.982, 0.6814, 0.5668], ["Ti", 0.4693, 0.0065, 0.5691], ["O", 0.1524, 0.836, 0.5751], ["O", 0.7055, 0.5684, 0.6598], ["Ti", 0.0929, 0.1719, 0.8474], ["Ti", 0.0233, 0.537, 0.5622], ["O", 0.7136, 0.8366, 0.6574], ["Ti", 0.1882, 0.9395, 0.7897], ["O", 0.3557, 0.7648, 0.8813], ["O", 0.8065, 0.6799, 0.9044], ["Ti", 0.3127, 0.6234, 0.7035], ["O", 0.3003, 0.3279, 0.8076], ["O", 0.0096, 0.4717, 0.5096], ["O", 0.2463, 0.1799, 0.8635], ["Ti", 0.7181, 0.5795, 0.8178], ["Ti", 0.4755, 0.8035, 0.9161], ["O", 0.4354, 0.6952, 0.7367], ["Ti", 0.7067, 0.8235, 0.7788], ["O", 0.9041, 0.7314, 0.641]]}, "definitions": "The barrier for holes is the channel's valence edge less the insulator's, and that for electrons is the insulator's conduction edge less the channel's. By our own rule, the glass's valence edge passes over one filled level for every 20 anions, which in oxides usually puts it 0.2 to 0.7 eV under the highest, and with nitrogen can put it further. Its conduction edge passes over up to as many empty levels that are spread over fewer than ten atoms.", "notes_on_the_results": {"caveats": ["The channel has next to no gap in this calculation, and any that the real one has would lower the barrier for electrons."]}, "run_times": ["r²SCAN and HSE06 on the channel's crystal in our DFT code (8 atoms): 55 s on 16 vCPUs (Intel Xeon).", "melt, quench and vibrations of the glass with PET-MAD, 6 runs (105 atoms): 1,273 to 3,228 s each on 4 vCPUs (AMD EPYC, Intel Xeon).", "r²SCAN relaxation of the glass in our DFT code, 6 runs (105 atoms): 143 to 1,404 s each on 16 vCPUs (AMD EPYC, Intel Xeon).", "levels of the glass in our DFT code, once with HSE06 and twice with dielectric-dependent PBE0, 6 runs (105 atoms): 282 to 732 s each on 16 vCPUs (AMD EPYC).", "melt and quench of the insulator on the channel with PET-MAD, 10 runs (236 atoms): 845 to 1,771 s each on 16 vCPUs (AMD EPYC, Intel Xeon).", "r²SCAN relaxation of the stack in our DFT code, 10 runs (236 atoms): 274 to 532 s each on 16 vCPUs (AMD EPYC, Intel Xeon)."]}